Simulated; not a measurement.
{"formula": "LiMg2RuH7", "space_group": "P6_3/mmc", "property": "point defect", "of": {"defect": "interstitial Li"}, "method": {"name": "r²SCAN supercell at one k-point, searched from several starting structures in PBEsol, corrected for its size, and set against HSE06's band edges", "program": "VASP 6.6.1, with our DFT code for the band edges and the permittivity, and pydefect 0.10.1 for the correction"}, "notes": ["Charges from +1 to −1 were calculated, in a supercell of 88 atoms whose images lie 9.4 Å apart. There, at one mean-value k-point, away from Γ, VASP relaxed seven defect structures with PBEsol, and then, with r²SCAN, the best at each charge that the defect held. A relaxation stops, often at its first step in the second functional, once it is predicted to gain under 4 meV more in the first or 8 meV in the second, and that gain is counted. One that runs out of steps may have up to 50 meV left. The size correction (after Kumagai and Oba) uses a static permittivity of 6 to 22 by axis.", "Only its likeliest places were calculated, so a lower one may have been missed. Only the nearest neighbours are listed, so longer bonds may be left out. In such a compound of Ru, HSE06's gap may be too wide as well as too narrow, and the levels' depths err with it. The edges' error also passes into the formation energies of charged states, and of those with a shallow or localised carrier.", "The remaining notes are on the crystal's structure and ground state.", "The gap in r²SCAN is typically 20 to 30% too narrow, by our tests."], "structure": {"cell": {"a": 4.676, "c": 10.605}, "sites": [["Li", "2b", 0, 0, 0.25], ["Mg", "4f", "1/3", "2/3", 0.0755], ["Ru", "2a", 0, 0, 0], ["H", "2c", "1/3", "2/3", 0.25], ["H", "12k", 0.1658, 0.3316, 0.5951]], "relaxed_in": "r²SCAN", "starting_structure": "a measured one, of the deuterated compound, from the Crystallography Open Database"}, "values": {"host_band_gap_eV": 4.54, "stable_charges": [1, 0], "transition_levels": [{"charges": "+1/0", "above_valence_band_eV": 4.19, "below_conduction_band_eV": 0.35}], "formation_energy_with_fermi_level_at_valence_band_top_eV": {"+1": -2.92, "0": 1.27, "-1": 6.24}, "formation_energy_with_fermi_level_in_mid_gap_eV": -0.65, "growth_for_these_energies": {"chemical_potentials_from_elements_at_0_K_eV": {"Li": -0.5}, "in_equilibrium_with": ["solid LiH from the Materials Project", "solid Mg₂RuH₄ from the Materials Project"]}, "unpaired_electrons": {"+1": 0, "0": 1}, "capture_of_a_carrier": {"charge_before": 0, "captures": "hole", "zero_phonon_line_eV": 4.19, "relaxation_energy_eV": 0.45, "mean_phonon_energy_meV": 107, "huang_rhys_factor": 4.2, "classical_barrier_to_nonradiative_capture_eV": 7.83, "emission_peak_if_radiative_eV": 3.74, "emission_width_at_300_K_eV": 0.52}}, "ground_state": {"method": "r²SCAN", "program": "our DFT code", "energy_above_hull_meV_per_atom": 0, "magnetic_order": "none"}, "notes_on_the_results": {"notes": ["Aligned by the mean electrostatic potential, HSE06's valence-band top lies 0.70 eV below r²SCAN's, and its conduction-band bottom 0.34 eV above r²SCAN's, whose gap is 3.51 eV with the supercell's settings. Unless it is said below, a deep level stays put while those edges move, so its depth changes by that edge's shift.", "No negative state was found to be stable in the gap (though the crossing (0/−1) lies only 0.43 eV inside the conduction band).", "At a charge of +1, it has 7 H at 1.95 to 2.34 Å. At a charge of 0, with one unpaired electron and 74% of the atoms' spin on four Ru and one Li, it has 5 H at 1.90 to 2.17 Å.", "At a charge of −1 it or the atoms near it can rearrange, but the best such structure that was found misses being stable by 0.43 eV where it comes nearest: it has 5 H at 1.86 to 2.01 Å.", "By these energies the crystal can't form from H₂ at 1000 K and 1 bar (−0.71 eV for H), so the growth that needs the least of that gas is taken, whether or not it is the best. From its element at 0 K, whatever else that would form, it costs 0.50 eV less.", "At a charge of 0 the defect can capture a hole from the valence-band top, which frees 4.19 eV. The atoms then move, by 0.8 amu^½ Å in mass-weighted distance, and give 0.45 eV to phonons, so the emission peaks at 3.74 eV. Of that relaxation, 0.36 eV is the correction for the cell's size, mostly for the ions' polarisation beyond it. The motion and its forces are only those within the cell. By the forces that set off that motion, the phonons' mean energy is 107 meV, and so the Huang–Rhys factor is 4.2. That makes the band 0.51 eV wide at half its height in the cold, and 0.52 eV at 300 K. The two states' parabolas cross 7.8 eV up, which is the classical barrier to capture without light. Any error in HSE06's gap passes into these energies. Stiff modes rule the phonons' mean energy, so the Huang–Rhys factor is a lower bound. The hole is taken from its band's edge, though by this method it first traps itself in this crystal, by 0.97 eV, which would lower the zero-phonon line by as much. In our tests in GaN, this method's emission peaks were 0.15 to 0.9 eV too low.", "With the Fermi level less than 2.92 eV above the valence-band top its energy is below zero, so it would form until it had pushed the Fermi level back."], "on_the_method": {"known_error": "This sort of defect wasn't checked systematically, but donors' levels deeper than 0.1 eV were 0.4 eV from measured ones on average, and anion vacancies' 0.6 eV; formation energies were 0.5 eV off for Schottky and Frenkel pairs, nearly all in halides, and a like calculation of neutral oxygen vacancies was 0.8 eV off."}}, "run_times": {"this_property": ["Our DFT code, r²SCAN single point (22 atoms, 75 k-points): 7 s on 4 vCPUs (Intel Xeon).", "Our DFT code, HSE06 single point with band energies (22 atoms, 32 k-points, bands at 1 k-point): 15 s on 16 vCPUs (Intel Xeon).", "Our DFT code, r²SCAN single point with band energies (22 atoms, 108 k-points, bands at 4 k-points): 9 s on 4 vCPUs (Intel Xeon).", "Our DFT code, r²SCAN DFPT Γ-point phonons, permittivity and Born charges with their ground state (22 atoms, 75 k-points, further k-points of its own for the field's response): 27 s on 16 vCPUs (AMD EPYC).", "pydefect, finite-size charge corrections, 9 runs: 2 to 4 s each on 4 vCPUs (AMD EPYC), summing to 30 s.", "Its runs, timed or not, include those on the perfect crystal, and any on an element, but not those behind its hull of competing phases."]}}